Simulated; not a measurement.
{"formula": "LaGaSe3", "space_group": "C2/m", "property": "spin–orbit splittings at the band edges", "method": {"name": "r²SCAN with spin–orbit coupling", "program": "dft", "known_error": "In our tests on 11 semiconductors with no atom heavier than tellurium, r²SCAN's split-off energies were typically 5% under the measured ones (in Carrier and Wei, arXiv:cond-mat/0403409), while its gaps are usually too narrow, and its spin splittings have had only one test against measurement (Sakano et al., arXiv:1205.3005)."}, "notes": ["The bands, and so the gap, were made self-consistent with spin–orbit coupling, with no atom moved.", "The crystal has an inversion, which with time reversal keeps every level twofold, so no band's spins are split.", "Coordinates of k are in the reciprocal axes of the conventional cell.", "The remaining notes are on the crystal's structure and ground state.", "The gap in r²SCAN+rVV10 is typically 20 to 30% too narrow, by our tests."], "values": {"r²SCAN_gap_without_the_coupling_eV": 1.53, "r²SCAN_gap_with_the_coupling_eV": 1.49, "valence_top_at": "Γ", "conduction_bottom_at": "near k = (0.1, 0, 0.02)", "valence_spin_splitting_meV": 0, "valence_spin_splitting_coefficient_α_eV_Å": 0, "conduction_spin_splitting_meV": 0, "conduction_spin_splitting_coefficient_α_eV_Å": 0}, "structure": {"cell": {"a": 12.742, "b": 9.222, "c": 4.478, "beta": 90.58}, "sites": [["La", "4i", 0.2296, 0, 0.7603], ["Ga", "4g", 0, 0.3148, 0], ["Se", "4i", 0.3977, 0, 0.2577], ["Se", "8j", 0.1397, 0.1982, 0.2567]], "relaxed_in": "r²SCAN+rVV10", "starting_structure": "a calculated one from the Alexandria database"}, "ground_state": {"method": "r²SCAN+rVV10", "program": "dft", "energy_above_hull_meV_per_atom": 66, "magnetic_order": "none"}, "notes_on_the_results": {"notes": ["Without the coupling, neither edge is a threefold level that lies clear of the other bands, so no split-off energy is given.", "The remaining notes are on the crystal's structure and ground state.", "Another structure of this formula, one from Alexandria in space group P2_1/c, lies 66 meV per atom below the crystal."]}, "run_times": {"this_property": ["r²SCAN single point, 2 runs (10 atoms): 9 s (36 k-points) and 17 s (144 k-points) on 4 vCPUs (AMD EPYC).", "r²SCAN single point with band energies (10 atoms, 36 k-points, bands at 85 k-points): 10 s on 16 vCPUs (AMD EPYC).", "r²SCAN single point with band energies, 3 runs (10 atoms, 36 k-points): from 11 s (bands at 15 k-points) to 14 s (bands at 33 k-points) on 4 vCPUs (AMD EPYC), summing to 37 s.", "r²SCAN+SOC single point with band energies (10 atoms, 36 k-points, with a search for the band edges over many further k-points): 15 s on 16 vCPUs (AMD EPYC).", "Together these used 11 vCPU-minutes."]}}